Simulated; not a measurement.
{"formula": "SrCu2Al9", "space_group": "I4_1/amd", "property": "Bader charges", "method": {"name": "r²SCAN, with Bader's analysis of the density", "program": "our DFT code", "known_error": "In our tests on over 100 crystals, our DFT code's and VASP's mean charges of an element differed by 0.01 e in the median, and by about 0.3 e at most, in perchlorates, where our DFT code's match a calculation with all the electrons."}, "notes": ["Sites are numbered by element in the order of the structure's list, and are given only where an element's atoms differ by 0.05 e or more.", "A Bader charge is not an oxidation state: in a salt it's usually smaller, and in an alloy it also counts how the atoms share the space.", "Our own script averages the atoms' charges, and gives any maximum of the density on a bond between two like atoms of a non-metal or metalloid to those atoms.", "Electrons between the atoms, as in an electride, count as an atom's unless the density has a maximum there."], "values": {"mean_charges_e": {"Sr": 1.3, "Cu": -1.68, "Al": 0.23}, "charges_of_unlike_sites_e": {"Al1": 0.36, "Al2": 0.21}, "mean_basin_volumes_Å3": {"Sr": 18.6, "Cu": 20.7, "Al": 16.1}}, "structure": {"origin_choice": 2, "cell": {"a": 10.731, "c": 7.132}, "sites": [["Sr", "4a", 0, 0.75, 0.125], ["Cu", "8d", 0, 0, 0.5], ["Al", "4b", 0, 0.25, 0.375], ["Al", "32i", 0.1238, 0.0491, 0.1868]], "relaxed_in": "r²SCAN", "starting_structure": "a calculated one from the Alexandria database"}, "ground_state": {"method": "r²SCAN", "program": "our DFT code", "energy_above_hull_meV_per_atom": 58, "magnetic_order": "none"}, "run_times": {"this_property": ["Our DFT code, r²SCAN single point with Bader charges (24 atoms, 256 k-points): 24 s on 16 vCPUs (AMD EPYC)."]}}